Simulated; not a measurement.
{"formula": "YCuSc4S8", "space_group": "R3m", "property": "Bader charges", "method": {"name": "r²SCAN, with Bader's analysis of the density", "program": "our DFT code", "known_error": "In our tests on over 100 crystals, our DFT code's and VASP's mean charges of an element differed by 0.01 e in the median, and by about 0.3 e at most, in perchlorates, where our DFT code's match a calculation with all the electrons."}, "notes": ["Sites are numbered by element in the order of the structure's list, and are given only where an element's atoms differ by 0.05 e or more.", "A Bader charge is not an oxidation state: in a salt it's usually smaller, and in an alloy it also counts how the atoms share the space.", "Our own script averages the atoms' charges, and gives any maximum of the density on a bond between two like atoms of a non-metal or metalloid to those atoms.", "The remaining notes are on the crystal's structure and ground state.", "r²SCAN puts Cu's and Ag's filled d levels too high, so such a compound's gap is typically 0.6 to 1.1 eV too narrow, and can close."], "structure": {"cell": {"a": 7.514, "c": 18.764}, "sites": [["Y", "3a", 0, 0, 0], ["Cu", "3a", 0, 0, 0.3724], ["Sc", "3a", 0, 0, 0.6245], ["Sc", "9b", 0.1744, 0.8256, 0.8285], ["S", "3a", 0, 0, 0.243], ["S", "3a", 0, 0, 0.7562], ["S", "9b", 0.1652, 0.8348, 0.0855], ["S", "9b", 0.1726, 0.8274, 0.5735]], "relaxed_in": "r²SCAN", "starting_structure": "a calculated one from the Alexandria database"}, "values": {"mean_charges_e": {"Y": 2.02, "Cu": 0.61, "Sc": 1.88, "S": -1.27}, "charges_of_unlike_sites_e": {"S1": -1.23, "S2": -1.3, "S3": -1.24, "S4": -1.3}, "mean_basin_volumes_Å3": {"Y": 14.0, "Cu": 15.4, "Sc": 10.6, "S": 29.2}}, "ground_state": {"method": "r²SCAN", "program": "our DFT code", "energy_above_hull_meV_per_atom": 65, "magnetic_order": "none"}, "run_times": {"this_property": ["Our DFT code, r²SCAN single point with Bader charges (14 atoms, 5×5×5 k-mesh): 22 s on 4 vCPUs (AMD EPYC)."]}}